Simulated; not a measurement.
{"formula": "Sb3O4F", "space_group": "P2/c", "property": "refractive index and optical absorption", "method": {"name": "r²SCAN by independent particles, moved to HSE06's gap, without excitons, local fields, phonons or spin–orbit coupling", "program": "dft", "known_error": "In our tests on 54 crystals with direct gaps over 1.2 eV, it missed the refractive index measured below the gap by 3% on average, while Abbe numbers were about a quarter too high, and absorption near the edge was often only half the measured."}, "notes": ["If p, d or f levels of Sb form a band edge, spin–orbit coupling mixes them, which can shrink the spread between polarisations.", "The onsets share the error of HSE06's gap. In our tests on 31 oxides and halides of Zn, Cd, Ga, In, Ge, Sn or Sb, HSE06's gap was nearly always narrower than the measured one, by 0.55 eV on average.", "Coordinates of k are in the reciprocal axes of the conventional cell.", "The remaining notes are on the crystal's structure and ground state.", "The gap in r²SCAN is typically 20 to 30% too narrow, by our tests."], "caution": "The crystal's structure or ground state is in some doubt; see the notes after the results.", "structure": {"cell": {"a": 9.475, "b": 5.047, "c": 5.517, "beta": 89.67}, "sites": [["Sb", "2e", 0, 0.1892, 0.25], ["Sb", "4g", 0.3145, 0.2779, 0.6532], ["O", "4g", 0.1177, 0.095, 0.5862], ["O", "4g", 0.2397, 0.4344, 0.9533], ["F", "2f", 0.5, 0.4359, 0.25]], "relaxed_in": "r²SCAN", "starting_structure": "a calculated one from the Materials Project"}, "values": {"refractive_index_at_long_wavelengths": 2.1, "electronic_permittivity": 4.39, "refractive_index_at_589_nm": 2.17, "refractive_index_at_589_nm_by_polarisation": {"along b": 2.09, "at 28° from a": 2.16, "at 27° from c": 2.26}, "birefringence_at_long_wavelengths": 0.15, "birefringence_at_589_nm": 0.177, "abbe_number": 20, "onset_of_direct_absorption_at_1_per_μm_eV": 3.93, "onset_above_band_gap_eV": 0.21, "onset_of_direct_absorption_at_10_per_μm_eV": 4.3, "direct_absorption_at_589_nm_per_μm": 0, "efficiency_of_an_ideal_solar_cell_0.5_μm_thick_by_direct_absorption_percent": 0.1}, "ground_state": {"method": "r²SCAN", "program": "dft", "energy_above_hull_meV_per_atom": 15, "magnetic_order": "none"}, "notes_on_the_results": {"notes": ["Every transition is moved up by 0.66 eV, which makes the least direct gap 3.93 eV, as in HSE06. The band gap in HSE06 is 3.72 eV, and without phonons nothing is absorbed between the two.", "The transition across r²SCAN's least direct gap, at a point near k = (0.39, 0, −0.04), is allowed: its Kane energy 2|p|²/m is 1.43 eV, as a mean over polarisations.", "Some polarisation reaches 1 per μm at 3.93 eV, and at 4.23 eV all of them do, a spread of 0.30 eV. The first polarisation lies along c and the last along b, 90° apart.", "Up to 11 eV, the mean ε₂, smoothed by 0.1 eV, has peaks of 5.7 at 5.5 eV and 5.7 at 6.4 eV.", "The remaining notes are on the crystal's structure and ground state.", "Learned potentials relaxed some other structures of this formula and put them higher, and DFT didn't calculate them, so one may still be lower."]}, "run_times": {"this_property": ["HSE06 single point with band energies (16 atoms, 24 k-points, bands at 7 k-points): 16 s on 16 vCPUs (AMD EPYC).", "r²SCAN single point with independent-particle optics (16 atoms, 64 k-points, 130 bands, k·p interpolation between the k-points): 60 s on 4 vCPUs (AMD EPYC).", "r²SCAN single point with independent-particle optics (16 atoms, 64 k-points, 1 k-point for the optics, 28 empty bands): 31 s on 4 vCPUs (AMD EPYC).", "Together these used 10 vCPU-minutes."]}}